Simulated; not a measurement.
{"formula": "Ag3In2(PO4)3", "space_group": "C2/c", "property": "pair of antisites", "of": {"defect": "Ag and In on each other's sites", "charge": 0}, "method": {"name": "r²SCAN supercell, relaxed in a fixed cell", "program": "dft", "known_error": "It wasn't checked against measurement; in our tests larger cells changed it by up to 0.52 eV, and may change it by more where the two atoms aren't neighbours or leave their sites."}, "notes": ["Two nearby atoms of unlike elements, from among Ag and In, were exchanged in a supercell of 120 atoms that repeats every 11.7 Å, and all atoms were relaxed in the fixed cell.", "Only the neutral defect was calculated, though in a crystal with a gap a charged one may cost less.", "An element's sites are numbered in the order in which the structure lists them.", "The remaining notes are on the crystal's structure and ground state.", "r²SCAN puts Cu's and Ag's filled d levels too high, so such a compound's gap is typically 0.8 to 1.5 eV too narrow, and can close."], "structure": {"cell": {"a": 12.635, "b": 12.875, "c": 6.621, "beta": 113.61}, "sites": [["Ag", "4a", 0, 0, 0], ["Ag", "4e", 0, 0.2188, 0.25], ["Ag", "4e", 0, 0.4976, 0.25], ["In", "8f", 0.2276, 0.3439, 0.1533], ["P", "4e", 0, 0.7695, 0.25], ["P", "8f", 0.2401, 0.3986, 0.6371], ["O", "8f", 0.0522, 0.3009, 0.9555], ["O", "8f", 0.0904, 0.1583, 0.7203], ["O", "8f", 0.1386, 0.0727, 0.3344], ["O", "8f", 0.1684, 0.4984, 0.6298], ["O", "8f", 0.1758, 0.3383, 0.4205], ["O", "8f", 0.241, 0.329, 0.8307]], "relaxed_in": "r²SCAN", "starting_structure": "a calculated one from the Materials Project"}, "values": {"energy_to_exchange_two_nearby_atoms_eV": 0.64}, "ground_state": {"method": "r²SCAN", "program": "dft", "energy_above_hull_meV_per_atom": 0, "magnetic_order": "none"}, "notes_on_the_results": {"notes": ["The cheapest pair is Ag2–In (3.57 Å), whose exchange takes 0.64 eV.", "The mean distance to the atoms that were nearest to each site goes from 2.52 to 2.19 Å with In on Ag2's site (6 O, which end at 2.12 to 2.28 Å) and from 2.17 to 2.47 Å with Ag on In's site (6 O, which end at 2.28 to 2.65 Å). The distances that shorten by 0.4 Å or more, to under 3.6 Å, are 1 In–O from 2.56 to 2.12 Å, 2 Ag–O from 3.34 to 2.86 Å, 1 In–O from 3.30 to 2.87 Å, 1 O–O from 3.22 to 2.82 Å, 1 O–O from 3.33 to 2.87 Å, 1 O–O from 3.47 to 3.01 Å and 5 more, which may include new bonds.", "The crystal's gap in r²SCAN is 1.67 eV, and the swap leaves no level deep in it, and no free electrons or holes. Its filled levels lie up to about 0.2 eV above the valence band.", "A learned potential (PET-OMat) gave DFT its first guesses, and found no other low minimum by pushing the atoms around this pair, leaving aside any in which it goes back. Also relaxed: Ag1–In (3.85 Å), 0.58 eV higher; Ag3–In (3.75 Å), 1.03 eV higher. A further pair was relaxed only with that potential, which puts Ag3–In (3.66 Å) higher, though it can misrank them."]}, "run_times": {"this_property": ["The learned potential PET-OMat, relaxations of a supercell with an antisite pair (120 atoms, 4 defect positions): 4.5 min on 16 vCPUs (AMD EPYC).", "r²SCAN relaxation in a fixed cell, 4 runs (120 atoms, 6 k-points): from 93 s to 4.9 min (both of those: 6 steps) on 16 vCPUs (Intel Xeon), summing to 11 min.", "r²SCAN single point, 8 runs: from 19 s (40 atoms, 48 k-points) to 1.7 min (120 atoms, 6 k-points, spin-polarised) on 16 vCPUs, summing to 9.8 min.", "r²SCAN single point (40 atoms, 18 k-points): 24 s on 4 vCPUs (Intel Xeon).", "Together these used 6.7 vCPU-hours.", "Its runs, timed or not, include those on the perfect crystal."]}}